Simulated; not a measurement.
{"title": "The residual resistivity of CoSi (B20) with P on sites of Si, 12.0 for each 100 of all its sites, which is 24% of its Si sites: a null result", "composition, at.%": {"Co": 50.0, "Si": 38.0, "P": 12.0}, "the perfect crystal": "CoSi (B20), P2_13 (198)", "series": ["The residual resistivity of CoSi (B20) with P on sites of Si", "The residual resistivity of CoSi (B20) with defects, about 12 for each 100 of all the crystal's sites", "The residual resistivity of silicides with P on sites of Si, about 12 for each 100 of all the crystal's sites"], "method": "The Kubo–Greenwood formula, summed by our own script on the levels and velocities of plane-wave PAW DFT in VASP 6.6.1, in r²SCAN, PBEsol and LDA, all on structures that PBEsol relaxed at 400 eV on 2×2×2 k-points. Each method has one self-consistent run on each cell, on 8 other inequivalent k-points, at 400 eV, with a Gaussian smearing of 0.1 eV and the PBE PAW datasets Si, P and Co. These cells have no spin, since PBEsol, begun with parallel moments, had kept none over 0.15 μB by the end of its relaxation, though its iterations can lose weak ones. A periodic cell conducts perfectly by itself, so each one's conductivity, as a mean over directions, was summed with an added scattering rate η of 0.1 to 0.5 eV (a Lorentzian's half width), and fitted to 1/(ρ + aη) + cη. The result is the cells' mean ρ, and the extrapolation is our own. The atoms are at rest, so it leaves out phonons, as well as grain boundaries, surfaces, spin–orbit coupling and localisation beyond the cell.", "structures found by": "Three supercells of different shapes each had 96 Co and 96 Si sites. In each, 23 random Si atoms were replaced by P. Each cell was shaken and relaxed on the learned potential PET-MAD, and PBEsol then relaxed its atoms and its cell. The disorder is frozen in, and wasn't annealed. We didn't calculate whether the crystal would hold so much, or would hold it in this form, so a real film may instead have other defects, clusters or a second phase.", "our tests": "We compared about 680 of our results with about 3 defects for each 100 sites, in PBEsol, with the dilute limit by another method and program, which they needn't match exactly. In hosts with ample carriers, about 530 defects with no spin gave a median of 0.99 times that limit, with four fifths between 0.78 and 1.22 times, and all between 0.3 and 2.5. Another 70 weak scatterers, whose limit is under 5 µΩ·cm, gave 0.8 to 2.3 times, and 34 that were run with spin 0.2 to 1.9. In semimetals and other hosts with few carriers, 46 gave 0.1 to 3.3 times. That leaves out the cases that we call unresolved and ten whose guests lay in another place, and no larger amount was compared. The functionals share these errors, so their spread is no bound on them.", "lab check": "This method narrowly passed its lab check on crystals. r²SCAN (or PBEsol, for three with moments) was off by a factor of 1.32 on average, where our limit for passing is 1.35, against the measured residual resistivities of 21 crystals with 2 to 26% of vacancies or solutes. It gave 0.6 to 1.3 times the measured value, but 3.5 times for one nitride whose perfect crystal is unstable. It put in the right order all ten pairs that differ only in amount, and whose measured values differ by over 20%. None had interstitials or exchanged atoms, and none was of NiAl, TiN, Ru, Mo, Rh or Ir.", "results": {"r²SCAN": {"the residual resistivity, in µΩ·cm": null, "what the fit gave, which isn't to be taken as the resistivity, µΩ·cm": 44.5, "the same for the perfect crystal, which should give zero, µΩ·cm": 372.5, "states at the Fermi level, per eV and atom": 0.5, "the perfect crystal's states there": 0.15}, "PBEsol": {"the residual resistivity, in µΩ·cm": null, "what the fit gave, which isn't to be taken as the resistivity, µΩ·cm": 48.6, "the same for the perfect crystal, which should give zero, µΩ·cm": 312.2, "states at the Fermi level, per eV and atom": 0.52, "the perfect crystal's states there": 0.16}, "LDA": {"the residual resistivity, in µΩ·cm": null, "what the fit gave, which isn't to be taken as the resistivity, µΩ·cm": 49.4, "the same for the perfect crystal, which should give zero, µΩ·cm": 290.7, "states at the Fermi level, per eV and atom": 0.52, "the perfect crystal's states there": 0.17}}, "each element's rough share of the states at the Fermi level within the atoms' spheres, in r²SCAN, %": {"Co": 91, "Si": 5, "P": 4}, "the relaxed cells, in PBEsol": {"density, g/cm³": 6.93, "the perfect crystal's density, g/cm³": 6.85, "swelling over the perfect crystal with as many sites, % by volume (unsure by 0.5 points or more)": -0.4, "the largest principal strain of any cell against the perfect crystal, at equal volumes, % (unsure by up to 2 points)": 0.2, "rms move of the atoms from their sites, Å": 0.05, "shortest and typical distance from an atom of the first element to the nearest of the second, Å": {"P–P": [2.73, 2.78], "P–Si": [2.66, 2.7], "P–Co": [2.22, 2.26], "Si–Si": [2.63, 2.67], "Si–Co": [2.27, 2.31], "Co–Co": [2.58, 2.65]}}, "the first cell": {"vectors, Å": [[-0.005, -8.773, -8.775], [0.001, -8.737, 8.74], [-13.143, -0.003, -0.005]], "atoms, Å": [["Si", -5.09, -9.43, 3.69], ["Si", -5.9, -12.48, 1.48], ["Si", -8.07, -11.66, 2.87], ["Si", -8.09, -7.25, -1.51], ["Si", -7.3, -5.86, -3.64], ["Si", -5.08, -5.06, 3.7], ["Si", -5.88, -8.08, 1.5], ["Si", -8.08, -7.28, 2.89], ["Si", -5.06, -13.79, -0.69], ["Si", -5.87, -8.02, 5.88], ["Si", -8.07, -7.25, 7.25], ["Si", -7.24, -5.89, 5.06], ["Si", -5.07, -0.68, -0.68], ["Si", -5.9, -3.7, -2.84], ["Si", -8.09, -2.9, -1.46], ["Si", -5.1, -9.45, -5.08], ["Si", -5.89, -3.69, 1.52], ["Si", -8.05, -11.65, -5.89], ["Si", -7.25, -1.52, 0.69], ["Si", -5.02, -9.42, -0.68], ["Si", -5.88, -12.43, -2.88], ["Si", -8.08, -11.63, -1.56], ["Si", -7.27, -10.29, -3.72], ["Si", -5.89, -8.11, -7.29], ["Si", -7.25, -14.63, 0.64], ["Si", -0.71, -9.41, 3.69], ["Si", -2.87, -10.22, 0.63], ["Si", -0.68, -5.06, -0.7], ["Si", -3.67, -7.24, -1.5], ["Si", -2.89, -5.87, -3.71], ["Si", -0.67, -5.06, 3.7], ["Si", -1.47, -8.08, 1.47], ["Si", -2.83, -5.9, 0.64], ["Si", -1.54, -8.05, 5.84], ["Si", -3.69, -15.98, -1.53], ["Si", -2.86, -5.83, 5.07], ["Si", -0.7, -0.7, -0.7], ["Si", -3.71, -2.82, -1.51], ["Si", -2.9, -10.21, 5.05], ["Si", -0.69, -9.47, -5.12], ["Si", -2.88, -1.47, 0.64], ["Si", -0.67, -9.5, -0.68], ["Si", -1.52, -12.42, -2.94], ["Si", -3.71, -11.61, -1.51], ["Si", -2.89, -10.27, -3.72], ["Si", -0.7, -5.13, -5.09], ["Si", -1.48, -8.09, -7.3], ["Si", -2.9, -14.65, 0.64], ["Si", -9.48, -9.44, 3.66], ["Si", -11.64, -10.23, 0.62], ["Si", -9.48, -5.09, -0.73], ["Si", -11.66, -5.86, -3.77], ["Si", -9.42, -5.09, 3.7], ["Si", -10.27, -8.08, 1.48], ["Si", -12.46, -7.25, 2.85], ["Si", -11.63, -5.9, 0.68], ["Si", -9.42, -13.83, -0.75], ["Si", -10.23, -8.08, 5.85], ["Si", -11.61, -5.86, 5.03], ["Si", -9.44, -0.69, -0.68], ["Si", -10.29, -3.7, -2.88], ["Si", -12.44, -2.88, -1.5], ["Si", -11.64, -10.24, 5.06], ["Si", -9.46, -9.51, -5.1], ["Si", -12.47, -11.63, -5.89], ["Si", -11.66, -1.48, 0.66], ["Si", -9.45, -9.45, -0.71], ["Si", -10.28, -12.48, -2.89], ["Si", -12.44, -11.61, -1.55], ["Si", -11.66, -10.29, -3.74], ["Si", -9.46, -5.06, -5.03], ["Si", -10.28, -8.12, -7.27], ["Si", -12.48, -7.27, -5.89], ["P", -7.25, -10.24, 0.68], ["P", -5.02, -5.05, -0.7], ["P", -5.87, -8.06, -2.89], ["P", -7.29, -5.9, 0.71], ["P", -7.25, -10.26, 5.06], ["P", -5.13, -5.08, -5.04], ["P", -8.08, -7.27, -5.89], ["P", -1.51, -12.46, 1.47], ["P", -3.71, -11.58, 2.86], ["P", -1.52, -8.09, -2.92], ["P", -3.69, -7.23, 2.85], ["P", -0.71, -13.8, -0.77], ["P", -1.53, -3.68, -2.91], ["P", -1.47, -3.7, 1.45], ["P", -3.72, -2.88, 2.87], ["P", -3.67, -7.32, -5.9], ["P", -10.2, -12.42, 1.46], ["P", -12.45, -11.61, 2.89], ["P", -10.23, -8.1, -2.94], ["P", -12.45, -7.24, -1.51], ["P", -12.44, -7.29, 7.19], ["P", -10.26, -3.69, 1.5], ["P", -11.62, -14.64, 0.69], ["Co", -8.12, -12.47, 0.63], ["Co", -7.23, -9.45, 2.82], ["Co", -5.04, -10.31, 1.54], ["Co", -5.91, -11.62, 3.71], ["Co", -8.11, -8.11, -3.76], ["Co", -7.2, -5.05, -1.47], ["Co", -5.05, -5.93, -2.84], ["Co", -5.91, -7.16, -0.64], ["Co", -8.09, -8.12, 0.64], ["Co", -7.21, -5.06, 2.79], ["Co", -5.02, -5.91, 1.51], ["Co", -5.9, -7.21, 3.69], ["Co", -8.08, -8.17, 5.01], ["Co", -7.21, -13.78, -1.57], ["Co", -5.01, -14.65, -2.85], ["Co", -5.92, -15.95, -0.66], ["Co", -8.11, -12.44, 5.03], ["Co", -7.21, -9.41, 7.18], ["Co", -5.07, -10.28, 5.88], ["Co", -5.91, -2.88, -0.63], ["Co", -8.15, -3.79, 0.67], ["Co", -7.24, -9.38, -5.94], ["Co", -5.0, -1.56, 1.56], ["Co", -5.9, -11.6, -5.05], ["Co", -8.12, -12.51, -3.76], ["Co", -7.19, -9.36, -1.56], ["Co", -5.04, -10.25, -2.85], ["Co", -5.96, -11.55, -0.63], ["Co", -8.13, -8.12, -8.09], ["Co", -7.23, -13.83, 2.84], ["Co", -5.01, -14.7, 1.62], ["Co", -5.94, -7.21, -5.0], ["Co", -3.7, -12.46, 0.68], ["Co", -2.86, -9.39, 2.81], ["Co", -0.63, -10.38, 1.55], ["Co", -1.57, -11.61, 3.68], ["Co", -3.75, -8.09, -3.76], ["Co", -2.85, -4.98, -1.59], ["Co", -0.67, -5.95, -2.86], ["Co", -1.48, -7.24, -0.72], ["Co", -3.71, -8.07, 0.67], ["Co", -2.84, -4.98, 2.79], ["Co", -0.65, -5.89, 1.53], ["Co", -1.59, -7.18, 3.68], ["Co", -3.74, -8.05, 4.96], ["Co", -2.82, -13.75, -1.56], ["Co", -0.62, -14.68, -2.83], ["Co", -1.5, -15.93, -0.71], ["Co", -3.74, -12.46, 4.95], ["Co", -2.85, -9.36, 7.19], ["Co", -0.68, -10.33, 5.9], ["Co", -1.54, -2.87, -0.66], ["Co", -3.71, -3.73, 0.65], ["Co", -2.87, -9.41, -5.95], ["Co", -0.67, -1.58, 1.5], ["Co", -1.6, -11.61, -5.12], ["Co", -3.74, -12.46, -3.79], ["Co", -2.81, -9.37, -1.58], ["Co", -0.67, -10.27, -2.87], ["Co", -1.53, -11.64, -0.65], ["Co", -3.73, -8.1, -8.1], ["Co", -2.87, -13.76, 2.81], ["Co", -0.64, -14.62, 1.46], ["Co", -1.59, -7.26, -5.05], ["Co", -12.5, -12.52, 0.62], ["Co", -11.63, -9.43, 2.8], ["Co", -9.38, -10.32, 1.5], ["Co", -10.33, -11.6, 3.67], ["Co", -12.52, -8.09, -3.72], ["Co", -11.63, -5.07, -1.58], ["Co", -9.45, -5.97, -2.86], ["Co", -10.33, -7.24, -0.7], ["Co", -12.49, -8.1, 0.59], ["Co", -11.56, -5.0, 2.79], ["Co", -9.4, -5.93, 1.51], ["Co", -10.31, -7.23, 3.71], ["Co", -12.5, -8.1, 5.02], ["Co", -11.65, -13.84, -1.52], ["Co", -9.4, -5.93, 5.91], ["Co", -10.35, -15.96, -0.68], ["Co", -12.56, -12.47, 4.96], ["Co", -11.6, -9.37, 7.19], ["Co", -9.38, -10.31, 5.9], ["Co", -10.32, -2.87, -0.62], ["Co", -12.49, -3.73, 0.65], ["Co", -11.62, -9.41, -5.95], ["Co", -9.42, -1.6, 1.53], ["Co", -10.31, -11.63, -5.07], ["Co", -12.51, -12.5, -3.75], ["Co", -11.59, -9.34, -1.61], ["Co", -9.43, -10.28, -2.86], ["Co", -10.31, -11.62, -0.64], ["Co", -12.49, -16.81, 0.57], ["Co", -11.59, -13.71, 2.74], ["Co", -9.43, -14.66, 1.53], ["Co", -10.29, -7.25, -5.03]]}, "notes_on_the_results": {"doubts": ["This method couldn't resolve the resistivity, so none is given. The perfect crystal should give zero, but on average over the functionals it gives over half as much as these cells, as the fit can take low transitions between a crystal's own bands for scattering."]}, "run_times": ["relaxations with the learned potential PET-MAD, and not DFT, 4 runs (192 atoms): 25 to 125 s each on 4 vCPUs (AMD EPYC).", "PBEsol test for moments, in VASP, 4 runs (192 atoms): 1,241 to 1,780 s each on 32 vCPUs (AMD EPYC).", "PBEsol relaxation, in VASP, 4 runs (192 atoms): 1,229 to 2,970 s each on 32 vCPUs (AMD EPYC, Intel Xeon).", "r²SCAN single point with optical matrix elements, in VASP, 6 runs (192 atoms): 1,811 to 3,415 s each on 32 vCPUs (AMD EPYC, Intel Xeon).", "PBEsol single point with optical matrix elements, in VASP, 6 runs (192 atoms): 1,399 to 2,554 s each on 32 vCPUs (AMD EPYC, Intel Xeon).", "LDA single point with optical matrix elements, in VASP, 6 runs (192 atoms): 865 to 2,555 s each on 32 vCPUs (AMD EPYC, Intel Xeon)."]}